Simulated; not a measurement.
{"formula": "Li4Mn3V(PO4)4", "space_group": "Pm", "property": "Bader charges", "method": {"name": "r²SCAN+U (U = 1.7 eV on Mn and 1 eV on V), with Bader's analysis of the density", "program": "our DFT code", "known_error": "In our tests on over 100 crystals, our DFT code's and VASP's mean charges of an element differed by 0.01 e in the median, and by about 0.3 e at most, in perchlorates, where our DFT code's match a calculation with all the electrons."}, "notes": ["A Bader charge is not an oxidation state: in a salt it's usually smaller, and in an alloy it also counts how the atoms share the space.", "Our own script averages the atoms' charges, and gives any maximum of the density on a bond between two like atoms of a non-metal or metalloid to those atoms.", "The remaining notes are on the crystal's structure and ground state.", "In our tests on oxides, the gap in r²SCAN with a U missed measured ones by 0.5 eV on average, and was about as often too wide as too narrow.", "r²SCAN+U can choose the wrong magnetic order, or give one to a crystal that really has none."], "caution": "The crystal's structure or ground state is in some doubt; see the notes after the results.", "values": {"mean_charges_e": {"Li": 0.91, "Mn": 1.6, "V": 1.58, "P": 3.86, "O": -1.59}, "mean_basin_volumes_Å3": {"Li": 3.1, "Mn": 10.4, "V": 10.9, "P": 2.8, "O": 14.6}}, "structure": {"cell": {"a": 4.721, "b": 6.085, "c": 10.415, "beta": 89.95}, "sites": [["Li", "2c", 0, 0.2485, 0], ["Li", "2c", 0.4992, 0.2521, 0.4983], ["Mn", "1a", 0.0286, 0, 0.7187], ["Mn", "1a", 0.4699, 0, 0.2219], ["Mn", "1b", 0.527, 0.5, 0.78], ["V", "1b", 0.9753, 0.5, 0.2766], ["P", "1a", 0.5894, 0, 0.9101], ["P", "1a", 0.9068, 0, 0.4101], ["P", "1b", 0.0881, 0.5, 0.5892], ["P", "1b", 0.4074, 0.5, 0.0936], ["O", "1a", 0.2296, 0, 0.4065], ["O", "1a", 0.2664, 0, 0.9064], ["O", "1a", 0.7116, 0, 0.0474], ["O", "1a", 0.783, 0, 0.5472], ["O", "1b", 0.2099, 0.5, 0.4518], ["O", "1b", 0.2871, 0.5, 0.9562], ["O", "1b", 0.73, 0.5, 0.0978], ["O", "1b", 0.7656, 0.5, 0.5945], ["O", "2c", 0.222, 0.2989, 0.6592], ["O", "2c", 0.2712, 0.2988, 0.1633], ["O", "2c", 0.7223, 0.2017, 0.8407], ["O", "2c", 0.7741, 0.2024, 0.341]], "relaxed_in": "r²SCAN+U (U = 1.7 eV on Mn and 1 eV on V)", "starting_structure": "a calculated one from the Materials Project"}, "ground_state": {"method": "r²SCAN+U", "program": "our DFT code", "energy_above_hull_meV_per_atom": 4, "magnetic_order": "ferrimagnetic", "kind_of_order_is_decided_in_this_method": false}, "notes_on_the_results": {"notes": ["The remaining notes are on the crystal's structure and ground state.", "The magnetic order is undecided, since the lowest states are too close to rank with confidence."]}, "run_times": {"this_property": ["Our DFT code, r²SCAN+U single point with Bader charges (28 atoms, 120 k-points, spin-polarised): 42 s on 16 vCPUs (AMD EPYC)."]}}